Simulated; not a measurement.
{"formula": "Zr4GaPN2", "space_group": "P-6m2", "property": "electric field gradients and quadrupole couplings", "method": {"name": "r²SCAN", "program": "dft", "known_error": "In our tests on 74 crystals, 83 quadrupole couplings of various elements lay typically 10% from the measured ones, and within 25% four times in five, though small ones can be far off."}, "notes": ["The gradients are for atoms at rest. Vzz is the tensor's principal value of largest size. A coupling is the size of eQVzz/h, for the isotope's tabulated quadrupole moment Q (Stone, IAEA, INDC(NDS)-0833, 2021). A site's number counts its element's sites in the structure's order.", "At Zr1, Zr2, P and N, a coarser mesh of k-points may change the gradient by up to a quarter, or by 0.04 × 10²¹ V/m² where it is small."], "values": {"sites": {"Zr1": {"Vzz_1e21_V_per_m2": -1.81, "asymmetry": 0.0, "isotope": "91Zr", "quadrupole_coupling_size_MHz": 7.69, "highest_NQR_line_MHz": 2.31}, "Zr2": {"Vzz_1e21_V_per_m2": 2.34, "asymmetry": 0.0, "isotope": "91Zr", "quadrupole_coupling_size_MHz": 9.97, "highest_NQR_line_MHz": 2.99}, "Ga": {"Vzz_1e21_V_per_m2": -16.7, "asymmetry": 0.0, "Vzz_axis": "along c", "isotope": "69Ga", "quadrupole_coupling_size_MHz": 69.0, "highest_NQR_line_MHz": 34.5}, "P": {"Vzz_1e21_V_per_m2": -0.11, "asymmetry": 0.0}, "N": {"Vzz_1e21_V_per_m2": -0.11, "asymmetry": 0.0, "isotope": "14N", "quadrupole_coupling_size_MHz": 0.055, "highest_NQR_line_MHz": 0.041}}}, "structure": {"cell": {"a": 3.345, "c": 12.959}, "sites": [["Zr", "2g", 0, 0, 0.3623], ["Zr", "2h", "1/3", "2/3", 0.1703], ["Ga", "1a", 0, 0, 0], ["P", "1d", "1/3", "2/3", 0.5], ["N", "2i", "2/3", "1/3", 0.2634]], "relaxed_in": "r²SCAN", "starting_structure": "a calculated one from the Open Quantum Materials Database"}, "ground_state": {"method": "r²SCAN", "program": "dft", "energy_above_hull_meV_per_atom": 99, "magnetic_order": "none"}, "notes_on_the_results": {"notes": ["By Löwdin's projections, Ga's p orbital along the axis of Vzz holds 1.07 electrons, and the two across it 0.63 each on average. These counts move charge from anions to cations, so they compare only between sites with like neighbours, and to about 0.03 electron. In our tests such counts followed large changes of a gradient, but not always those of about 10%."]}, "run_times": {"this_property": ["r²SCAN single point with electric field gradients (8 atoms, 4,032 k-points): 13 s on 16 vCPUs (AMD EPYC).", "r²SCAN single point with electric field gradients (8 atoms, 1,805 k-points): 36 s on 4 vCPUs (Intel Xeon).", "r²SCAN single point (8 atoms, 900 k-points): 34 s on 4 vCPUs (Intel Xeon).", "Together these used 8.1 vCPU-minutes."]}}